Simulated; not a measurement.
{"formula": "Ni2Pt3Au", "space_group": "P4/mmm", "property": "magnetocrystalline anisotropy and orbital moments", "method": {"name": "r²SCAN with spin–orbit coupling, in the projected form, by second variation, summed by tetrahedra", "program": "dft", "known_error": "On 20 ferromagnetic metals in our tests, given their measured structures and orders, it had the measured easy direction for 16 and the anisotropy constant within a factor of two for 10, but another order can reverse its sign. r²SCAN has no unique form for spins that can tilt. On 60 random magnets with small cells, in the DFT code but with smearing, older PAW data and coarser k-meshes, the spin–orbit part in its multicollinear form, which we trust less, differed from the projected form's by a median of 21%, and had the other sign for 6. In the projected form, second variation came within 10% of self-consistent runs for 56 of the 58 of those that had both."}, "notes": ["With so heavy an element, second variation can be a third off a self-consistent result.", "The anisotropy is for 0 K, and includes the dipolar energy. We haven't tested the orbital moments against measurements.", "An element's sites are numbered as they come in the structure.", "The remaining notes are on the crystal's structure and ground state.", "r²SCAN can give a metal moments that are too large, or that the real one lacks, and can choose the wrong order."], "values": {"anisotropy_constant_MJ_per_m3": -4.35, "anisotropy_energy_meV_per_magnetic_atom": -1.2, "easy_plane_at_right_angles_to": "c", "direction_is_clear_of_the_k_point_error": true, "field_that_turns_it_out_of_the_plane_T": 27, "spin_magnetisation_T": 0.4, "orbital_moments_μB": {"spins along c": {"Ni": 0.051, "Pt1": 0.099, "Pt2": 0.072}, "spins along a": {"Ni": 0.007, "Pt1": 0.114, "Pt2": 0.103}}}, "structure": {"cell": {"a": 2.758, "c": 11.222}, "sites": [["Ni", "2g", 0, 0, 0.1566], ["Pt", "1c", 0.5, 0.5, 0], ["Pt", "2h", 0.5, 0.5, 0.3076], ["Au", "1b", 0, 0, 0.5]], "relaxed_in": "r²SCAN", "starting_structure": "a calculated one from the Alexandria database"}, "ground_state": {"method": "r²SCAN", "program": "dft", "energy_above_hull_meV_per_atom": 34, "magnetic_order": "ferromagnetic"}, "notes_on_the_results": {"notes": ["Spin–orbit coupling is added to the collinear state by second variation. In r²SCAN the spin moments within atomic spheres are Ni 1.06, Pt1 0.41, Pt2 0.29 μB. The magnetic atoms are taken to be those of Ni.", "The spins lie in the plane at right angles to c. Along c they cost 1.16 meV per magnetic atom more, so K = −4.35 MJ/m³, to within about 0.25 from the k-points and how they are summed.", "In meV per magnetic atom, the energy along a less that along c is made of −1.02 from spin–orbit coupling in second variation with smearing, −0.13 from removing the smearing and −0.01 from the dipolar fields between the atoms (without a sample's shape). Half the change in each element's spin–orbit energy is Ni +0.66, Pt −1.54, Au +0.07. That splits what two elements cause together equally between them, and would add up to the first part if second order were exact.", "Orbital moments are means over a site's atoms, projected on orthogonalised (Löwdin) atomic orbitals, in second variation, and positive where parallel to the atom's spin.", "As a magnet it has no easy axis, and so no magnetic hardness.", "The dipolar part is summed over the spin density of the run without spin–orbit coupling. It leaves out each atom's field on itself, taking an atom to be all the points that lie nearest to it.", "In its projected form, r²SCAN sees the spin density only along the direction that is being tested, so a tilt of the spins away from that direction has no exchange field.", "The finest k-mesh has 17,496 points. The directions' energies are summed on it by tetrahedra, which have no smearing but converge more slowly with the k-mesh. The density, the spin and orbital moments and the elements' shares have a Gaussian smearing of 0.1 eV. The PAW data and the cutoff, of 627 eV, are the defaults of the DFT code."]}, "run_times": {"this_property": ["r²SCAN single point (6 atoms, 648 k-points, spin-polarised): 33 s on 4 vCPUs (Intel Xeon).", "NumPy and SciPy, dipolar sum over the spin density: 4 s on 4 vCPUs (Intel Xeon).", "r²SCAN single point with force-theorem magnetic anisotropy, continued from the converged state, 2 runs (6 atoms, 648 k-points, spin-polarised): 4.3 min (5,184-point k-mesh for the non-self-consistent bands) and 7.5 min (17,496-point k-mesh for the non-self-consistent bands) on 4 vCPUs (Intel Xeon).", "Together these used 49 vCPU-minutes."]}}